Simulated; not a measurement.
{"formula": "K3Na4Si3(BF4)F18", "space_group": "Imm2", "property": "band gap", "method": {"name": "HSE06, without phonons or spin–orbit coupling, but for the values that name the coupling", "program": "dft"}, "values": {"band_gap_eV": 9.63, "gap_type": "direct", "valence_top_at": "Γ", "conduction_bottom_at": "Γ", "least_direct_gap_eV": 9.63, "band_gap_with_spin_orbit_eV": 9.63}, "structure": {"cell": {"a": 5.515, "b": 17.056, "c": 9.086}, "sites": [["K", "2a", 0, 0, 0], ["K", "4d", 0, 0.3739, 0.161], ["Na", "4d", 0, 0.1423, 0.3403], ["Na", "4d", 0, 0.33, 0.5934], ["Si", "2b", 0, 0.5, 0.7377], ["Si", "4d", 0, 0.2133, 0.9262], ["B", "2a", 0, 0, 0.6304], ["F", "2b", 0, 0.5, 0.5505], ["F", "2b", 0, 0.5, 0.9209], ["F", "4c", 0.2077, 0, 0.7201], ["F", "4d", 0, 0.0678, 0.5442], ["F", "4d", 0, 0.2026, 0.1137], ["F", "4d", 0, 0.2252, 0.743], ["F", "8e", 0.2164, 0.4289, 0.7318], ["F", "8e", 0.2181, 0.2827, 0.9456], ["F", "8e", 0.2181, 0.1436, 0.9137]], "relaxed_in": "r²SCAN", "starting_structure": "a measured one from the Crystallography Open Database"}, "ground_state": {"method": "r²SCAN", "program": "dft", "energy_above_hull_meV_per_atom": 0, "band_gap_eV": 8.23, "magnetic_order": "none"}, "notes_on_the_results": {"notes": ["Spin–orbit coupling doesn't change the gap in r²SCAN on this structure, and so is taken not to change HSE06's."], "on_the_method": {"known_error": "In our tests on 19 halides to which it gave over 6 eV, HSE06 was 2 eV narrower than the measured gap on average."}}, "run_times": {"this_property": ["HSE06 single point with band energies (33 atoms, 16 k-points, bands at 4 k-points): 59 s on 16 vCPUs (AMD EPYC).", "r²SCAN+SOC single point with band energies (33 atoms, 24 k-points, with a search for the band edges over many further k-points): 2.3 min on 16 vCPUs (AMD EPYC).", "Together these used 53 vCPU-minutes.", "Of these, the runs added for a study of the band edges with spin–orbit coupling (methods run: r²SCAN+SOC) used 37 vCPU-minutes.", "A calculation may also rest on runs that weren't added for it."]}}